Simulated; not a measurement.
{"formula": "Ca2Bi2O5", "space_group": "P-1", "property": "surface energy and band edges", "of": {"face": "(0 1 0)", "terminations": ["O, with Bi at 0.40 Å beneath it as cut", "Ca, with CaO at 0.43 Å beneath it as cut"]}, "method": {"name": "r²SCAN on a slab", "program": "dft"}, "notes": ["The slab's two sides differ, so its energy and stress are their means, and any pair of numbers is in the order of the terminations.", "The slab is bare and stoichiometric. A learned potential (PET-OMat) chose its cut.", "The values leave out spin–orbit coupling."], "caution": "Some of these results are doubtful; see the notes after them.", "structure": {"cell": {"a": 10.112, "b": 10.165, "c": 10.524, "alpha": 107.45, "beta": 116.87, "gamma": 93.32}, "sites": [["Ca", "2i", 0.0232, 0.4407, 0.3368], ["Ca", "2i", 0.071, 0.6709, 0.161], ["Ca", "2i", 0.1552, 0.9101, 0.9771], ["Ca", "2i", 0.2992, 0.2841, 0.1855], ["Ca", "2i", 0.3947, 0.653, 0.4848], ["Ca", "2i", 0.3993, 0.8426, 0.8538], ["Bi", "2i", 0.0727, 0.8116, 0.5341], ["Bi", "2i", 0.189, 0.0734, 0.3326], ["Bi", "2i", 0.2507, 0.1655, 0.8215], ["Bi", "2i", 0.2926, 0.5572, 0.0138], ["Bi", "2i", 0.3484, 0.4248, 0.6478], ["Bi", "2i", 0.4793, 0.9305, 0.3051], ["O", "2i", 0.0248, 0.0636, 0.7223], ["O", "2i", 0.0722, 0.5858, 0.9231], ["O", "2i", 0.1029, 0.1203, 0.1382], ["O", "2i", 0.12, 0.4239, 0.5786], ["O", "2i", 0.1362, 0.769, 0.7366], ["O", "2i", 0.152, 0.6708, 0.4081], ["O", "2i", 0.1949, 0.3403, 0.9668], ["O", "2i", 0.2228, 0.8829, 0.22], ["O", "2i", 0.3015, 0.959, 0.6773], ["O", "2i", 0.3254, 0.4049, 0.4339], ["O", "2i", 0.3315, 0.0897, 0.9968], ["O", "2i", 0.3251, 0.606, 0.232], ["O", "2i", 0.3991, 0.8324, 0.0724], ["O", "2i", 0.4286, 0.1331, 0.3409], ["O", "2i", 0.441, 0.638, 0.7257]], "relaxed_in": "r²SCAN", "starting_structure": "a calculated one from the Materials Project", "slab": {"atoms": 162, "thickness_A": 28.3, "surface_cell": {"a": 10.11, "b": 10.52, "gamma": 63.1}}}, "values": {"mean_surface_energy_J_per_m2": null, "ionisation_energy_eV": null, "electron_affinity_eV": null}, "ground_state": {"method": "r²SCAN", "program": "dft", "energy_above_hull_meV_per_atom": 7, "magnetic_order": "none"}, "notes_on_the_results": {"notes": ["As cut, the slab has an electric field inside, from a polar cut or from charge that passes between its sides, and it wasn't relaxed. Another termination of this face needn't have one. Such a field tilts a slab's levels, and makes its energy depend on its thickness. So its figures are unreliable, and none is given as a value.", "The cut breaks 7.4 Ca–O (2.28 to 2.56 Å) and 3.2 Bi–O (2.10 to 2.57 Å) bonds per nm², besides 2.1 Ca–O (3.02 to 3.16 Å) and 1.1 Bi–O (2.72 Å) contacts, for the two new faces together.", "The remaining notes are on the crystal's structure and ground state.", "Learned potentials relaxed some other structures of this formula and put them higher, and DFT didn't calculate them, so one may still be lower.", "Without spin–orbit coupling, a wide gap in r²SCAN of an oxide of Bi is typically within about 10% of the measured edge of absorption."], "on_the_method": {"known_error": "None applies, since it gives no value."}}, "run_times": {"this_property": ["The learned potential PET-OMat, first guess at the structure, which DFT may not use (54 atoms): 16 s on 4 vCPUs (AMD EPYC).", "The learned potential PET-OMat, screening and relaxations of candidate slabs, 4 runs: from 2.5 min (at most 128 atoms, 1 face) to 13 min (at most 128 atoms, 11 faces) on 16 vCPUs (AMD EPYC), summing to 26 min.", "r²SCAN single point, 16 runs: from 13 s (54 atoms, 12 k-points) to 16 min (162 atoms, 36 k-points, cell with vacuum) on 16 vCPUs (AMD EPYC), summing to 39 min.", "r²SCAN relaxation in a fixed cell, 6 runs (4 k-points, cell with vacuum): from 90 s (108 atoms, 6 steps) to 5.2 min (162 atoms, 10 steps) on 16 vCPUs (AMD EPYC), summing to 17 min.", "r²SCAN single point with band energies, 5 runs: from 19 s (54 atoms, 8 k-points, bands at 1 k-point) to 7.1 min (162 atoms, 4 k-points, bands at 14 k-points, cell with vacuum) on 16 vCPUs (AMD EPYC), summing to 16 min.", "HSE06 single point with band energies (54 atoms, 8 k-points, bands at 2 k-points): 52 s on 32 vCPUs (AMD EPYC).", "HSE06 single point, 2 runs (108 atoms, 4 k-points, cell with vacuum): 2.1 to 2.7 h each on 32 vCPUs (Intel Xeon).", "Together these used 182 vCPU-hours.", "These runs were for 6 cuts of its faces together."]}}